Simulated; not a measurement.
{"material": "amorphous Fe₅₆Co₂₀Zr₁₃B₁₁", "nominal_atomic_percent": {"B": 11.0, "Co": 20.0, "Fe": 56.0, "Zr": 13.0}, "how_its_cells_were_made": "The learned potential PET-OMat-S 1.0 cooled 4 melts of about 100 atoms (starting temperature 3000 to 3500 K) at 84 to 96 K/ps, with its pressure corrected to DFT's, to 45% of their starting temperature, and then to 300 K in a few ps. VASP, in r²SCAN at one k-point, with collinear spin from a ferromagnetic start, then relaxed each glass's atoms and volume at 0 K. So fast a quench leaves more disorder than a real glass has, and the composition may really crystallise or unmix.", "cell": "Number 1 of 4. One cell's values scatter about the glass's.", "atoms_in_the_cell": {"B": 11, "Co": 19, "Fe": 55, "Zr": 13}, "structure": {"method": "A learned potential's quench, relaxed in r²SCAN by VASP.", "cubic_cell_side_angstrom": 10.675, "positions_angstrom": {"B": [[5.29, 8.31, 7.75], [4.79, 1.22, 1.02], [10.31, 6.23, 2.46], [0.59, 3.02, 2.27], [7.42, 2.78, 2.59], [2.96, 2.52, 6.56], [9.33, 9.37, 1.25], [2.4, 8.62, 2.17], [7.04, 8.63, 7.2], [4.66, 6.63, 4.73], [10.18, 9.45, 5.77]], "Co": [[7.37, 3.55, 4.58], [7.28, 10.16, 4.81], [5.79, 8.13, 5.63], [9.81, 9.93, 3.6], [7.7, 1.82, 6.17], [0.42, 8.0, 6.6], [2.23, 8.32, 0.1], [1.25, 10.32, 5.39], [8.91, 5.66, 3.99], [8.49, 5.96, 1.48], [5.85, 3.12, 6.67], [1.7, 4.05, 5.74], [9.27, 3.58, 2.84], [3.58, 7.97, 3.74], [3.44, 10.25, 1.05], [10.06, 1.09, 9.36], [1.11, 2.8, 0.03], [9.11, 7.9, 2.65], [5.83, 9.77, 0.99]], "Fe": [[1.53, 0.14, 10.01], [5.21, 8.04, 10.07], [10.5, 5.81, 5.74], [6.72, 9.44, 9.0], [6.56, 5.74, 5.03], [7.71, 10.01, 2.43], [6.02, 1.54, 4.33], [4.05, 1.32, 2.87], [4.46, 5.81, 2.7], [0.74, 9.72, 1.7], [0.31, 10.45, 7.64], [10.31, 9.47, 10.1], [2.66, 5.93, 4.69], [9.68, 2.18, 7.42], [1.03, 1.83, 6.11], [3.23, 1.7, 10.33], [6.91, 4.86, 2.74], [5.42, 3.16, 2.24], [10.46, 4.6, 1.03], [8.46, 10.38, 7.5], [5.32, 0.5, 9.82], [0.21, 1.34, 3.62], [2.71, 0.51, 7.61], [8.37, 1.42, 3.72], [1.77, 1.28, 1.74], [7.81, 3.63, 0.68], [9.78, 3.49, 9.54], [8.55, 5.56, 9.85], [4.28, 8.04, 1.58], [2.11, 2.6, 3.98], [9.59, 0.64, 5.57], [5.66, 4.52, 8.56], [3.36, 4.39, 7.39], [1.9, 6.29, 7.05], [10.38, 7.35, 0.61], [0.17, 4.29, 7.47], [9.83, 3.29, 5.18], [4.35, 2.27, 8.23], [2.48, 10.24, 3.47], [5.02, 9.93, 3.99], [4.91, 6.12, 6.75], [0.69, 4.78, 3.54], [3.39, 4.15, 9.71], [1.54, 2.53, 8.42], [1.5, 8.44, 8.63], [1.76, 6.57, 1.95], [8.1, 10.46, 10.47], [3.44, 6.23, 0.33], [3.68, 6.82, 8.68], [6.69, 6.8, 8.44], [3.54, 0.95, 5.28], [5.33, 2.97, 10.55], [3.75, 9.53, 9.01], [6.83, 1.34, 1.23], [7.8, 8.06, 0.3]], "Zr": [[5.92, 5.66, 0.33], [1.12, 5.63, 9.61], [9.26, 7.82, 8.42], [8.11, 4.74, 7.05], [6.46, 7.62, 2.98], [5.61, 0.07, 6.87], [9.68, 1.36, 1.17], [7.36, 2.07, 8.97], [4.44, 3.9, 4.69], [3.21, 8.64, 6.26], [2.84, 3.94, 1.69], [8.45, 7.86, 5.37], [0.78, 7.86, 4.06]]}}, "density": {"method": "The volume that VASP's r²SCAN gave after the learned potential's quench.", "known_error": "Against 31 measured amorphous metals it was 3% high on average, and its root-mean-square error in a change was 9%.", "g_per_cm3": 7.5}}